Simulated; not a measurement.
{"formula": "LaAu5Al2", "space_group": "Immm", "property": "Mössbauer parameters", "of": {"nucleus": "197Au"}, "method": {"name": "r²SCAN", "program": "dft", "known_error": "Those of linear gold(I) were 11 to 38% too small, and those of square-planar gold(III) up to 1.9 mm/s off, most of all where the measured one is near zero."}, "notes": ["Spin–orbit coupling is left out, which can move the gradients at and beside Au. In our tests it moved some heavy elements' by next to nothing, and Bi's in Bi₂Se₃ by over half.", "Where the asymmetry is near 1, the signs and Vzz's axis say little.", "The line was fitted to shifts from −1.47 to +2.45 mm/s, so one outside that range may be further off."], "structure": {"cell": {"a": 4.199, "b": 7.142, "c": 10.654}, "sites": [["La", "2a", 0, 0, 0], ["Au", "2d", 0.5, 0, 0.5], ["Au", "8l", 0, 0.202, 0.3603], ["Al", "4j", 0.5, 0, 0.2597]], "relaxed_in": "r²SCAN", "starting_structure": "a calculated one from the Alexandria database"}, "values": {"sites": {"Au1": {"isomer_shift_mm_per_s": null, "quadrupole_splitting_mm_per_s": 1.71, "Vzz_1e21_V_per_m2": 14.5, "asymmetry": 0.86, "Vzz_axis": "along b"}, "Au2": {"isomer_shift_mm_per_s": null, "quadrupole_splitting_mm_per_s": -1.82, "Vzz_1e21_V_per_m2": -17.1, "asymmetry": 0.2, "Vzz_axis": "along b"}}}, "ground_state": {"method": "r²SCAN", "program": "dft", "energy_above_hull_meV_per_atom": 52, "magnetic_order": "none"}, "notes_on_the_results": {"notes": ["The parameters are for atoms at rest. Velocities are for the γ ray of 77.3 keV. The splitting has the sign of eQVzz, for the ground level's tabulated quadrupole moment Q of +547 mb (Stone, IAEA, INDC(NDS)-0833, 2021). A site's number counts its element's sites in the structure's order.", "At Au1 the isomer shift comes out as +2.59 mm/s.", "At Au2 the isomer shift comes out as +3.69 mm/s.", "By Löwdin's projections in the DFT code, Au1's d orbitals hold 9.69 electrons, and dxy + dx²−y² − (dxz + dyz)/2 − dz² is −0.05, with z along the axis of Vzz; Au2's d orbitals hold 9.65 electrons, and dxy + dx²−y² − (dxz + dyz)/2 − dz² is +0.05, with z along the axis of Vzz. These counts move charge from anions to cations, so they compare only between sites with like neighbours, and to about 0.03 electron. A positive imbalance makes Vzz more positive, but uneven p orbitals, which aren't counted, often outweigh it.", "The isomer shift is against a source in Pt, from the density at the nucleus by a straight line that is fitted to the measured shifts of 12 sites. It misses those by nearly a fifth of their range, so the shift isn't given as a value."]}, "run_times": {"this_property": ["r²SCAN single point with electric field gradients (8 atoms, 2,400 k-points): 1.7 min on 4 vCPUs (Intel Xeon).", "r²SCAN single point with electric field gradients on a coarser k-mesh as a check (8 atoms, 1,215 k-points): 66 s on 4 vCPUs (Intel Xeon).", "r²SCAN single point (8 atoms, 576 k-points): 31 s on 4 vCPUs (AMD EPYC).", "Together these used 13 vCPU-minutes."]}}